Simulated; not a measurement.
{"formula": "NaClO3", "space_group": "P2_13", "property": "spin–orbit splittings at the band edges", "method": {"name": "r²SCAN with spin–orbit coupling", "program": "dft", "known_error": "In our tests on 11 semiconductors with no atom heavier than tellurium, r²SCAN's split-off energies were typically 5% under the measured ones (in Carrier and Wei, arXiv:cond-mat/0403409), while its gaps are usually too narrow, and its spin splittings have had only one test against measurement (Sakano et al., arXiv:1205.3005)."}, "notes": ["The bands, and so the gap, were made self-consistent with spin–orbit coupling, with no atom moved.", "Coordinates of k are in the reciprocal axes of the conventional cell.", "The remaining notes are on the crystal's structure and ground state.", "The gap in r²SCAN is typically 20 to 30% too narrow, by our tests."], "structure": {"cell": {"a": 6.538}, "sites": [["Na", "4a", 0.0693, 0.0693, 0.0693], ["Cl", "4a", 0.4152, 0.4152, 0.4152], ["O", "12b", 0.0008, 0.1994, 0.4064]], "relaxed_in": "r²SCAN", "starting_structure": "a measured one from the Crystallography Open Database"}, "values": {"r²SCAN_gap_without_the_coupling_eV": 6.23, "r²SCAN_gap_with_the_coupling_eV": 6.22, "valence_top_at": "near k = (0.42, 0, 0)", "conduction_bottom_at": "near k = (0.42, 0.17, 0)", "valence_spin_splitting_meV": 3, "conduction_spin_splitting_meV": 13}, "ground_state": {"method": "r²SCAN", "program": "dft", "energy_above_hull_meV_per_atom": 121, "magnetic_order": "none"}, "notes_on_the_results": {"notes": ["Without the coupling, neither edge is a threefold level that lies clear of the other bands, so no split-off energy is given.", "Spins at the valence edge: the band's two branches lie 2.7 meV apart. The edge lies 0.080 Å⁻¹ from X, where time reversal makes them meet, and 1.9 meV higher than the band there. The mean of the two branches is higher at the edge too, and without the coupling the edge already lies 0.06 Å⁻¹ from X. So it has been moved by something besides the splitting, and no linear coefficient describes it. Close to X the band's branches part by 2αk, with α of 0.08 eV Å along [1 0 0] and next to nothing across it, which doesn't count as the edge's.", "Spins at the conduction edge: the band's two branches lie 13 meV apart. The edge lies 0.179 Å⁻¹ from X, where time reversal makes them meet, and 21 meV lower than the band there. That is more than the splitting, so the edge has been moved by something else, and no linear coefficient describes it."]}, "run_times": {"this_property": ["r²SCAN+SOC single point with band energies (20 atoms, 32 k-points, with a search for the band edges over many further k-points): 38 s on 16 vCPUs (AMD EPYC)."]}}